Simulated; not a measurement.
{"formula": "Bi5CuS8", "space_group": "C2", "property": "Seebeck coefficient against doping and temperature", "of": {"carriers": "electrons"}, "method": {"name": "Boltzmann equation at a constant relaxation time, on r²SCAN's bands with spin–orbit coupling", "program": "The DFT code and BoltzTraP2 26.3.1", "known_error": "In our tests on six undoped semimetals at 300 K, it had the wrong sign in four, and missed the measured coefficients by 9 to 177 μV/K. In later tests with the DFT code on ScAs and WSi₂, whose bands overlap by over 1 eV, it had the right signs, and missed their small coefficients by up to 7 μV/K. In our tests on 18 doped crystals with gaps under 1 eV in r²SCAN, it missed 76 measured coefficients by 24 μV/K in the median, and nine in ten by under 100. Our checks add no k-points between the lines that a note describes, so a value can occasionally be off by several times what they show, above all where many bands cross near an edge, as in a supercell."}, "notes": ["Each mass is that of one parabolic band with as many electrons and the same conductivity or Seebeck coefficient. Those are of the electrons alone, and count the undoped crystal's own among them.", "While one sign of carrier conducts, the coefficient depends on how the relaxation time changes with energy, and not on its length. The second set of values has scattering in proportion to the density of states, which in doped crystals missed measurements by more, nearly always falling short, and sometimes had the wrong sign. Among undoped semimetals it had the measured sign in CoSi, NbP, NbAs, TaAs and ScAs, but on r²SCAN's bands not in Fe₂VAl.", "Doping only moves the Fermi level in the static crystal's bands, which is crude at 10²¹ per cm³. Phonon drag and polarons are left out, and whether the crystal can be so doped or so heated isn't calculated.", "The remaining notes are on the crystal's structure and ground state.", "r²SCAN puts Cu's and Ag's filled d levels too high, so such a compound's gap is typically 0.6 to 1.1 eV too narrow, and can close.", "With spin–orbit coupling a gap in r²SCAN is usually too narrow, so it needn't be nearer the real one than the gap without."], "caution": "Some of these results are doubtful; see the notes after them.", "values": {"net_doping_per_cm3": [1e+18, 1e+19, 1e+20, 1e+21], "seebeck_coefficient_microvolt_per_K": {"300 K": [-27, -54, -61, null], "600 K": [-22, -32, -75, null], "900 K": [-23, -27, -60, null]}, "seebeck_coefficient_with_scattering_by_density_of_states_microvolt_per_K": {"300 K": [-106, -110, -54, null], "600 K": [-109, -108, -77, null], "900 K": [-98, -96, -78, null]}, "seebeck_coefficient_by_axis_microvolt_per_K": {"best conducting": {"300 K": [-85, -101, -63, null], "600 K": [-72, -78, -88, null], "900 K": [-67, -70, -84, null]}, "second": {"300 K": [36, 2, -57, null], "600 K": [39, 28, -51, null], "900 K": [37, 32, -19, null]}, "third": {"300 K": [143, 130, -33, null], "600 K": [159, 154, 50, null], "900 K": [158, 154, 99, null]}}, "conductivity_over_relaxation_time_1e18_per_ohm_m_s": {"300 K": [2.1, 2.2, 6.8, null], "600 K": [4.9, 5.0, 7.4, null], "900 K": [7.8, 7.8, 9.2, null]}, "conductivity_over_relaxation_time_by_axis_1e18_per_ohm_m_s": {"best conducting": {"300 K": [3.5, 3.9, 14, null], "600 K": [8.7, 9.0, 15, null], "900 K": [14, 14, 18, null]}, "second": {"300 K": [2.5, 2.5, 6.3, null], "600 K": [5.6, 5.6, 7.0, null], "900 K": [8.5, 8.5, 8.9, null]}, "third": {"300 K": [0.27, 0.24, 0.22, null], "600 K": [0.47, 0.44, 0.31, null], "900 K": [0.64, 0.62, 0.47, null]}}, "undoped_seebeck_coefficient_microvolt_per_K": {"300 K": -24, "600 K": -21, "900 K": -22}, "undoped_seebeck_coefficient_with_scattering_by_density_of_states_microvolt_per_K": {"300 K": -105, "600 K": -109, "900 K": -98}, "undoped_seebeck_coefficient_by_axis_microvolt_per_K": {"best conducting": {"300 K": -83, "600 K": -71, "900 K": -67}, "second": {"300 K": 40, "600 K": 41, "900 K": 38}, "third": {"300 K": 144, "600 K": 160, "900 K": 158}}, "undoped_conductivity_over_relaxation_time_1e18_per_ohm_m_s": {"300 K": 2.1, "600 K": 4.9, "900 K": 7.7}, "undoped_conductivity_over_relaxation_time_by_axis_1e18_per_ohm_m_s": {"best conducting": {"300 K": 3.5, "600 K": 8.6, "900 K": 14}, "second": {"300 K": 2.5, "600 K": 5.7, "900 K": 8.5}, "third": {"300 K": 0.28, "600 K": 0.47, "900 K": 0.64}}, "undoped_carriers_of_each_sign_per_cm3": {"300 K": 1.9e+19, "600 K": 5.1e+19, "900 K": 9.2e+19}, "fermi_level_above_the_conduction_band_bottom_eV": {"300 K": [0.03, 0.04, 0.13, null], "600 K": [0.06, 0.06, 0.13, null], "900 K": [0.09, 0.09, 0.15, null]}, "conductivity_mass_in_electron_masses": {"300 K": [0.41, 0.41, 0.42, null], "600 K": [0.43, 0.43, 0.45, null], "900 K": [0.47, 0.48, 0.5, null]}, "seebeck_mass_in_electron_masses": {"300 K": [0.61, 0.6, 0.46, null], "600 K": [0.48, 0.47, 0.42, null], "900 K": [0.41, 0.41, 0.39, null]}, "highest_power_factor_over_relaxation_time_1e10_W_per_m_K2_s": {"300 K": 3.1, "600 K": 4.5, "900 K": 5.3}, "doping_at_that_power_factor_per_cm3": {"300 K": 6e+19, "600 K": 1e+20, "900 K": 2e+20}, "seebeck_coefficient_at_that_power_factor_microvolt_per_K": {"300 K": -84, "600 K": -71, "900 K": -64}, "overlap_of_these_bands_eV": 0.02}, "structure": {"cell": {"a": 13.155, "b": 4.054, "c": 14.283, "beta": 114.47}, "sites": [["Bi", "2a", 0, 0, 0], ["Bi", "4c", 0.1561, 0.5033, 0.8447], ["Bi", "4c", 0.2154, 0.5461, 0.3655], ["Cu", "2b", 0, 0.7221, 0.5], ["S", "4c", 0.0061, 0.9959, 0.8052], ["S", "4c", 0.1259, 1.0018, 0.4523], ["S", "4c", 0.1424, 0.5185, 0.6531], ["S", "4c", 0.1631, 0.4933, 0.0681]], "relaxed_in": "r²SCAN", "starting_structure": "a calculated one from the Materials Project"}, "ground_state": {"method": "r²SCAN", "program": "dft", "energy_above_hull_meV_per_atom": 11, "magnetic_order": "none"}, "notes_on_the_results": {"notes": ["The undoped crystal's own electrons and holes change the coefficient by 10 μV/K or more up to 10¹⁹ per cm³ at 300 K, up to 10²⁰ at 600 K and up to 10²⁰ at 900 K, and the second set's often at heavier doping and lower temperature too. Those values hang on the overlap, and on giving electrons and holes the same relaxation time. r²SCAN can close a real gap. HSE06 gives these bands a gap of 0.32 eV.", "The bands have an overlap of 0.02 eV, against a gap of 0.27 eV without spin–orbit coupling. A narrow gap or an overlap can change much with the method, and these results with it.", "The sums count the calculated bands' states within 1.2 eV of the band edges, with BoltzTraP2's limit on the Fermi function's argument (fd._FD_XMAX) set to 60. For the second set, our script finds the mean squared velocity at each energy in bins of 0.005 meV, on up to eight randomly shifted k-meshes.", "BoltzTraP2 interpolated the bands from 479 k-points that symmetry leaves distinct, and misses further points near the edges by about 1 meV. The crystal's lattice planes lie up to 13.0 Å apart, so each k-point near a band edge was put on a line of 12 across the zone, at right angles to those planes. As a check, the sums were repeated with lines of half as many, and with a Fourier series that is smoother from one line to the next, and on a coarser mesh of the interpolated bands, each time with other random shifts. That changes the given tables of Seebeck coefficients and conductivities by 1% or less, with a coefficient's size taken as at least 86 μV/K and at most 500.", "The undoped values hang on the overlap, and the coefficient above all on the assumption that electrons and holes have the same relaxation time.", "A null Seebeck coefficient at one doping is where the Fermi level would lie over 0.5 eV beyond the overlap, which wasn't calculated.", "The values without an axis are for grains of all orientations side by side. In so low a symmetry the axes are the conductivity's principal ones, which are found anew at each doping and temperature. It can conduct under 5% as well along the third as it does at best, so the coefficient there is of little use, and a few carriers of the other sign can set it.", "The highest power factor is sought among the dopings of 10¹⁷ to 10²¹ per cm³ that give the coefficient the carriers' own sign, and leave the Fermi level within 0.5 eV of the overlap. At 300, 600 and 900 K its coefficient is under 100 μV/K in size, so the carriers' own conduction of heat would leave a poor thermoelectric."]}, "run_times": {"this_property": ["r²SCAN+SOC single point with band energies, 3 runs (14 atoms, 64 k-points): from 37 s (bands at 40 k-points) to 1.8 min (bands at 127 k-points) on 16 vCPUs (AMD EPYC), summing to 4.1 min.", "r²SCAN+SOC single point with band energies (14 atoms, 64 k-points, bands at 220 k-points): 7.0 min on 16 vCPUs (Intel Xeon).", "BoltzTraP2, band interpolation and Boltzmann transport, 4 runs (14 atoms, 18 bands): from 15 s (329 irreducible k-points) to 31 s (479 irreducible k-points) on 4 vCPUs (AMD EPYC), summing to 84 s.", "Together these used 3.1 vCPU-hours."]}}